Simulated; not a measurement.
{"formula": "ScHfMn4", "space_group": "F-43m", "property": "magnetic ground state among collinear orders", "method": {"name": "r²SCAN", "program": "dft", "known_error": "On metals of V to Ni other than oxides and halides in our tests, it told rightly whether a magnet has a net moment or is an antiferromagnet in 82 of 96, made strong magnets' net moments 14% too large on average, and gave moments to 13 of 22 that have no magnetic order. Its competing phases and elements may have used any of our builds. Put on one zero, their energies agreed within 0.13 meV per atom in nine of ten, but about one magnetic run in fifty ended in another state."}, "notes": ["The moments are spins alone, and a site's is that within a sphere whose radius is about 0.4 of its atom's shortest bond.", "The values with spin–orbit coupling rest on a further run, with no atom moved and the spins started along c. All the others leave it out.", "Plain r²SCAN's moments in the antiferromagnetic metals that we tested were about right where the measured ones are large, but 1 to 2 μB too high where those are about 2 μB or less. Plain r²SCAN also gives moments, small or large, to many metals that have no magnetic order.", "r²SCAN's large moments on Mn made several metals' volumes over 5% too large in our tests."], "caution": "Some of these results are doubtful; see the notes after them.", "structure": {"cell": {"a": 7.271}, "sites": [["Sc", "4a", 0, 0, 0], ["Hf", "4c", 0.25, 0.25, 0.25], ["Mn", "16e", 0.6249, 0.6249, 0.6249]], "relaxed_in": "r²SCAN", "starting_structure": "a calculated one from the Alexandria database"}, "values": {"magnetic_order": "antiferromagnetic", "kind_of_order_is_decided_in_this_method": true, "net_moment_μB_per_formula_unit": 0.0, "site_moments_μB": {"Mn": [3.08, -3.08]}, "with_spin_orbit": {"sizes_of_spin_moments_μB": {"Mn": 3.07}}, "without_it_on_the_same_k_points": {"sizes_of_spin_moments_μB": {"Mn": 3.08}}, "list_of_orders": [{"order": "the ground state's order (spins opposed in 2/3 of the Mn–Mn pairs at 2.57 Å and 2/3 at 4.45 Å)", "energy_meV_per_magnetic_atom": -194}, {"order": "spins opposed in 2/3 of the Mn–Mn pairs at 2.57 Å and 1/3 at 4.45 Å", "energy_meV_per_magnetic_atom": -181}, {"order": "spins opposed in 1/3 of the Mn–Mn pairs at 2.57 Å and 2/3 at 4.45 Å", "energy_meV_per_magnetic_atom": -123}, {"order": "parallel spins on Mn with Sc and Hf opposed", "energy_meV_per_magnetic_atom": 0}]}, "ground_state": {"method": "r²SCAN", "program": "dft", "energy_above_hull_meV_per_atom": 38}, "notes_on_the_results": {"notes": ["By their coarse meshes of k-points, the list's energies can be several meV off.", "Spins are opposed in 2/3 of the Mn–Mn pairs at 2.57 Å. The spins form alternating (100) layers, 1.8 Å apart.", "This is the lowest state found from 24 collinear starts. The list's distances and energies, per Mn, are from rougher runs with fewer k-points, on one structure close to the final one. With the two compared states relaxed and with the full k-points, this state lies 170 meV per Mn below the state whose large Mn spins are parallel. The list leaves out further states, from −79 up.", "In its magnetic order, a distortion strains the crystal by up to 2.7%, which is averaged out in the structure that is given."]}}